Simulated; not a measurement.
{"formula": "C15H13FN2O3", "space_group": "P-1", "property": "refractive index and optical absorption", "method": {"name": "r²SCAN+rVV10 by independent particles, moved to HSE06's gap, without excitons, local fields, phonons or spin–orbit coupling", "program": "dft", "known_error": "In our tests on three crystals of molecules or rare-gas atoms the refractive index was 6 to 9% too high, partly because their relaxed cells are denser than the measured ones."}, "notes": ["Local fields, which are strong in a molecule or a molecular ion, would lower the index most along its bonds, and can halve the birefringence, though they hardly changed a carbonate's.", "The onsets rest on HSE06's gap, which is too narrow in such crystals, and leave out excitons, which lower a real edge and so take back much of that error, or reverse it. In our two tests, that gap lay 0.3 and 0.4 eV above the measured edge of absorption.", "Coordinates of k are in the reciprocal axes of the conventional cell.", "The remaining notes are on the crystal's structure and ground state.", "In a crystal of molecules, the gap in r²SCAN+rVV10 was typically 35 to 45% narrower than by G₀W₀ in our tests."], "structure": {"cell": {"a": 6.969, "b": 7.138, "c": 13.359, "alpha": 101, "beta": 96.38, "gamma": 107.74}, "sites": [["C", "2i", 0.0125, 0.3448, 0.2352], ["C", "2i", 0.0251, 0.9022, 0.2274], ["C", "2i", 0.0258, 0.4839, 0.327], ["C", "2i", 0.0405, 0.7792, 0.1376], ["C", "2i", 0.1403, 0.4444, 0.6632], ["C", "2i", 0.1588, 0.7277, 0.8426], ["C", "2i", 0.1966, 0.9915, 0.3051], ["C", "2i", 0.2179, 0.7372, 0.1225], ["C", "2i", 0.2185, 0.5499, 0.4033], ["C", "2i", 0.3126, 0.5181, 0.7414], ["C", "2i", 0.3252, 0.6602, 0.8312], ["C", "2i", 0.3794, 0.9556, 0.2922], ["C", "2i", 0.388, 0.8266, 0.2011], ["C", "2i", 0.435, 0.9553, 0.6268], ["C", "2i", 0.4852, 0.2656, 0.0873], ["H", "2i", 0.1179, 0.0732, 0.7625], ["H", "2i", 0.1436, 0.2963, 0.2267], ["H", "2i", 0.1337, 0.7714, 0.4949], ["H", "2i", 0.1632, 0.8364, 0.9126], ["H", "2i", 0.2259, 0.2297, 0.593], ["H", "2i", 0.1849, 0.0868, 0.3761], ["H", "2i", 0.2198, 0.6361, 0.0514], ["H", "2i", 0.3527, 0.1805, 0.1163], ["H", "2i", 0.4402, 0.4648, 0.7297], ["H", "2i", 0.4494, 0.3924, 0.0652], ["H", "2i", 0.4993, 0.833, 0.9822], ["H", "2i", 0.4981, 0.3092, 0.4334], ["H", "2i", 0.53, 0.7984, 0.1921], ["O", "2i", 0.1314, 0.3029, 0.5778], ["O", "2i", 0.2972, 0.0321, 0.6205], ["O", "2i", 0.3551, 0.4739, 0.3928], ["N", "2i", 0.2399, 0.7014, 0.4858], ["N", "2i", 0.4173, 0.7837, 0.5578], ["F", "2i", 0.1259, 0.3047, 0.9387]], "relaxed_in": "r²SCAN+rVV10", "starting_structure": "a measured one from the Crystallography Open Database"}, "values": {"refractive_index_at_long_wavelengths": 1.83, "electronic_permittivity": 3.34, "refractive_index_at_589_nm": 1.89, "refractive_index_at_589_nm_by_polarisation": {"at 43° from b": 1.52, "at 24° from a": 1.96, "at 47° from c": 2.14}, "birefringence_at_long_wavelengths": 0.525, "birefringence_at_589_nm": 0.619, "abbe_number": 16, "onset_of_direct_absorption_at_1_per_μm_eV": 4.01, "onset_above_band_gap_eV": 0.06, "onset_of_direct_absorption_at_10_per_μm_eV": 4.02, "direct_absorption_at_589_nm_per_μm": 0, "efficiency_of_an_ideal_solar_cell_0.5_μm_thick_by_direct_absorption_percent": 0.0}, "ground_state": {"method": "r²SCAN+rVV10", "program": "dft", "energy_above_hull_meV_per_atom": 235, "magnetic_order": "none"}, "notes_on_the_results": {"notes": ["Every transition is moved up by 0.82 eV, which makes the least direct gap 4.01 eV, as in HSE06. The band gap in HSE06 is 3.96 eV, and without phonons nothing is absorbed between the two.", "The transition across r²SCAN+rVV10's least direct gap, at a point near k = (0.33, 0, −0.61), is weak: its Kane energy 2|p|²/m is 0.48 eV, as a mean over polarisations. The first transition at that point whose mean Kane energy is 1 eV or more lies 0.13 eV higher. But absorption is strong just above that gap, so the transition across the least direct gap doesn't describe the edge.", "Some polarisation reaches 1 per μm at 4.01 eV, and at 4.16 eV all of them do, a spread of 0.15 eV. The first polarisation lies at 55° from c and the last at 20° from b, 88° apart.", "Up to 11 eV, the mean ε₂, smoothed by 0.1 eV, has 6 peaks, of which the lowest in energy and the most prominent are 4.0 at 4.2 eV, 2.8 at 4.9 eV, 3.6 at 5.8 eV and 3.9 at 6.3 eV.", "The remaining notes are on the crystal's structure and ground state.", "Its volume ends 6% smaller than in the measured structure from which it began. The calculation leaves out thermal and zero-point expansion."]}, "run_times": {"this_property": ["HSE06 single point with band energies (68 atoms, 12 k-points, bands at 8 k-points): 60 s on 32 vCPUs (Intel Xeon).", "r²SCAN+rVV10 single point with independent-particle optics (68 atoms, 32 k-points, 16-point k-mesh for the optics, 263 bands, k·p interpolation between the k-points): 34 s on 16 vCPUs (AMD EPYC).", "r²SCAN+rVV10 single point with independent-particle optics (68 atoms, 32 k-points, 1 k-point for the optics, 93 empty bands): 28 s on 16 vCPUs (AMD EPYC).", "Together these used 49 vCPU-minutes."]}}